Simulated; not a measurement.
{"step": "NH3* + Br* → NH2* + HBr*", "face": "hexagonal MoSi₂(10-11)", "about": "Part of a network of reactions for the thermal atomic layer deposition of MoSi2 on itself. The slab was cut from the crystal at rev-vdW-DF2's lattice (a = 4.612, c = 6.600 Å), and is 6.8 Å thick, with its lowest 45% of atoms held and Si outermost. In rev-vdW-DF2 it had the lowest surface energy, by only 0.7%, of 24 endings of 6 low-index faces that aren't polar, each in its smallest cell, at chemical potentials midway between those of the film's equilibria with its two neighbouring solids. In rev-vdW-DF2's tests of this slab with Cl, CO and an adatom, a finer k-mesh than the energies' moved an energy of adsorption by up to 0.02 eV (1.5%), a wider cell (where the site was the same) by 0.02 eV (1.3%), and more held layers by 0.03 eV (2.0%), where the percentages are of those energies' mean size. The solid MoSi2 of a cycle's reactions is the usual form, against which this one's static energy is +0.028 eV an atom in rev-vdW-DF2. The film is taken to be this form of the crystal, though it may grow in another, or be amorphous.", "method": "Plane-wave PAW DFT in our DFT code. rev-vdW-DF2 made the structures and vibrations, from starts that learned potentials proposed, and r²SCAN+rVV10, optB88-vdW and RPBE are single points on those structures. optB88-vdW is close kin to rev-vdW-DF2, so their agreement shows little, and RPBE has no dispersion, so it binds large fragments too weakly. A star marks what is adsorbed. Each fragment is alone in its cell on a clean face, where a film that grows is crowded and rough. Energies are electronic, with no zero-point energy unless they say so. The slab is Mo18Si42, with its lowest 27 atoms held, in a cell of 1.07 nm² by 22.5 Å, with a dipole correction. Its k-mesh is 2×2 shifted for structures and 3×3 for energies, which are extrapolated from a Gaussian smearing of 0.2 eV. Each energy had a search for lower electronic states. rev-vdW-DF2's also tested for a magnet, and the other methods have spin only where it found one. Wavenumbers are with the slab held still, so by the reduced mass the stretch of a bond to one of its atoms is too low, by up to about half where that atom is much the lighter. Reactants and products are each at their lowest found, and apart, from runs that aren't among those timed here. Atoms count as bonded within 1.22 times the sum of their covalent radii plus 0.1 Å, and hollows of different stacking aren't told apart.", "search": "The learned potential PET-MAD began 18 scans and 40 guesses with the bonds half made, and refined the lowest, which it also tried at 24 other places. Another learned potential climbed from 32 copies of the lowest tops. DFT tried 4 of the lowest paths, and a lower one may exist. Moves between sites and conformers are taken to be faster than the step. One calculator jumped between all these structures, which is the likely cause of any warning on its trajectory's energy.", "known_errors": ["Against 15 barriers of small molecules on Ru, Rh, Ir and NiAl, derived from measurements (three are those of functionals that match molecular beams, one of them RPBE), the mean absolute error was 0.41 eV (46% of the mean size) in rev-vdW-DF2, 0.50 (55%) in r²SCAN+rVV10, 0.35 (39%) in optB88-vdW and 0.16 (18%) in RPBE. On average rev-vdW-DF2 put the 7 from the gas 0.56 eV (77%) too low, the 5 splittings on the surface 0.29 eV (31%) too low and the 3 recombinations 0.28 eV (22%) too high. In rev-vdW-DF2, 29 differences between them of over 0.2 eV (0.87 on average) were 58% off, and 86% had the right sign. So rev-vdW-DF2 missed our pass mark (0.2 eV and 25%, with differences under 50% off and 85% right in sign). RPBE met it. Trends between faces are barely tested. No measured case had a halogen, a precursor or a large ligand, or was on Mo or a silicide.", "A random 162 steps were searched again on PET-MAD alone, about three times as hard and from another seed. In rev-vdW-DF2 its top was over 0.1 eV lower (about 14% of a typical barrier) in 24, and that much higher in 11. Only 10 of the lower ones were converged saddles that lead to the products, and those were at most 0.5 eV lower.", "As a test of the program alone, VASP made r²SCAN+rVV10 single points on the same structures for 1099 steps of smaller fragments without spin. Its barriers differed from our DFT code's by a mean 0.004 eV (0.6% of their mean size), and by at most 0.03."], "outcome": "The top is a saddle that was converged on DFT's forces, with a negative curvature along its mode. DFT relaxations from its two sides gave the structures before and after it. Those could stop at 0.05 eV/Å, so either may be a shelf and no true minimum.", "top_above_the_reactants_eV": {"rev-vdW-DF2": 1.47, "r²SCAN+rVV10": 1.61, "optB88-vdW": 1.43, "RPBE": 1.39, "range": "0.22 eV, 15% of their mean size (0.18 eV without RPBE)"}, "reaction_energy_eV": {"rev-vdW-DF2": 0.87, "r²SCAN+rVV10": 1.0, "optB88-vdW": 0.81, "RPBE": 0.75, "range": "0.25 eV, 29% of their mean size (0.19 eV without RPBE)", "signs": "agree"}, "rates": {"about": "By transition-state theory, at kT/h over the highest in free energy of the top and the two sides, with no tunnelling, diffusion or count of equivalent paths. Where two fragments meet, a constant is per site, and is to be multiplied by both coverages. The adsorbate's atoms vibrate harmonically on a rigid slab, with imaginary modes and those under 50 cm⁻¹ raised to that, which understates the entropy of what is loosely bound.", "°C": [200, 300, 400], "forward": {"rev-vdW-DF2_zero_point_change_to_the_top_eV": -0.19, "rev-vdW-DF2_prefactor_over_the_top_at_300_°C_per_s": "8.7e+12", "log10_rate_constant_per_s": {"rev-vdW-DF2": [-0.6, 1.8, 3.4], "r²SCAN+rVV10": [-2.2, 0.5, 2.4], "optB88-vdW": [-0.2, 2.1, 3.7], "RPBE": [0.2, 2.4, 4.0], "range": [2.4, 1.9, 1.6], "range_without_RPBE": [2.0, 1.6, 1.3]}}, "backward": {"rev-vdW-DF2_zero_point_change_to_the_top_eV": -0.04, "rev-vdW-DF2_prefactor_over_the_top_at_300_°C_per_s": "2.2e+12", "log10_rate_constant_per_s": {"rev-vdW-DF2": [6.4, 7.4, 8.2], "r²SCAN+rVV10": [6.3, 7.3, 8.1], "optB88-vdW": [6.2, 7.3, 8.0], "RPBE": [6.0, 7.1, 7.9], "range": [0.4, 0.3, 0.3], "range_without_RPBE": [0.2, 0.1, 0.2]}}}, "in_rev-vdW-DF2": {"apart": {"NH3*": "N to 1 Si", "Br*": "Br to 1 Mo and 1 Si", "HBr*": "no bond to the slab", "NH2*": "N to 1 Mo and 1 Si"}, "along_the_path": {"before": {"eV_against_the_top_on_the_structures_mesh": -0.77, "parting_N1–H2_Å": 1.03, "forming_H2–Br5_Å": 3.48, "bonded": "N to 1 Si; Br to 1 Si"}, "top": {"eV_against_the_top_on_the_structures_mesh": 0.0, "parting_N1–H2_Å": 1.55, "forming_H2–Br5_Å": 1.57, "bonded": "N to 1 Si"}, "after": {"eV_against_the_top_on_the_structures_mesh": -0.65, "parting_N1–H2_Å": 3.97, "forming_H2–Br5_Å": 1.47, "bonded": "N to 1 Mo and 1 Si"}}, "at_the_top": {"bonds_to_the_slab_Å": {"N1–Si(s)": [1.83]}, "own_bonds_Å": {"N1–H3": 1.04, "N1–H4": 1.02, "H2–Br5": 1.57}, "bader_charge_e": -0.72, "bader_charges_e": {"N1": -1.43, "H2": 0.29, "H3": 0.37, "H4": 0.4, "Br5": -0.35}, "work_function_eV": {"clean": 5.07, "with_it": 4.92}, "largest_move_of_a_slab_atom_Å": 0.54, "wavenumbers_cm-1": "400i 31 52 74 179 397 508 579 738 874 1077 1207 1436 3104 3421", "structure_Å": "N1 0.00 0.00 1.03; H2 0.10 -1.25 1.94; H3 0.94 -0.28 0.70; H4 0.04 0.85 1.61; Br5 0.39 -2.70 2.47; Si(s) -1.53 -0.38 0.10"}}, "notes_on_the_results": {"doubts": ["Br* moves an atom of the slab by 0.8 Å, so it doesn't simply lie on the face as that was cut."]}, "run_times": ["a search for a fragment's poses with the learned potential PET-MAD (64 atoms): 87 s on 16 vCPUs (Intel Xeon).", "a search for a step's saddles with the learned potential PET-MAD (65 atoms): 2,462 s on 16 vCPUs (Intel Xeon).", "rev-vdW-DF2 search for a saddle and its ends in our DFT code, with the learned potential PET-MAD choosing the steps, 2 runs (65 atoms): 370 to 923 s each on 16 vCPUs (AMD EPYC).", "rev-vdW-DF2 relaxation of a slab in our DFT code (60 atoms): 35 s on 16 vCPUs (Intel Xeon).", "rev-vdW-DF2 single point on a slab in our DFT code, with a search for lower electronic states, 3 runs (60 to 65 atoms): 17 to 202 s each on 16 vCPUs (AMD EPYC).", "r²SCAN+rVV10 single point on a slab in our DFT code, with a search for lower electronic states, 2 runs (60 to 65 atoms): 61 to 129 s each on 16 vCPUs (AMD EPYC, Intel Xeon).", "optB88-vdW single point on a slab in our DFT code, with a search for lower electronic states, 2 runs (60 to 65 atoms): 23 to 101 s each on 16 vCPUs (AMD EPYC, Intel Xeon).", "RPBE single point on a slab in our DFT code, with a search for lower electronic states, 2 runs (60 to 65 atoms): 34 to 46 s each on 16 vCPUs (Intel Xeon).", "searches for saddles and their ends with a learned potential, and not DFT (65 atoms): 27 s on one shared H100.", "rev-vdW-DF2 force constants of an adsorbate by finite differences in our DFT code (65 atoms): 255 s on 16 vCPUs (AMD EPYC)."]}